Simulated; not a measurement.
{"material": "amorphous SiO₂/largely crystalline HfO₂ with an oxide layer of 50% B and 50% Ra", "family": "dipole layers between amorphous silica and largely crystalline hafnia", "design": {"dopant": "Ra", "codopant": "B", "share": 50}, "added_cations_1e14_per_cm2": {"B": 3.63, "Ra": 3.63}, "method": "Learned potentials made this structure. NEP89 quenched the two films, and PET-MAD relaxed them, and then, with every mass set to 25 u, melted the middle of the stack at 5000 K, held it at 3200 K for 4.5 ps, cooled it to 1400 K in 9 ps and then to 100 K, and relaxed it. r²SCAN at 500 eV (PAW, Γ point, dipole correction) then relaxed it for up to 12 steps, towards 0.12 eV/Å. Atoms tagged 0 stayed where the potentials put them, and those tagged 2 moved as one body. The undoped stacks' and crystalline oxides' values were calculated beforehand in the DFT code, with the same PAW files. A threshold shift is the vacuum step of a blank, which is the same stack with a layer of HfO₂, less this stack's.", "check_against_measurements": "This method missed its check: for six elements, differences between mean shifts were 0.32 V off, where 0.25 was allowed and predicting no change gives 0.44. That supports a large change's direction, and not its size. The other quantities are unchecked. No measured shift was compared for B. No measured shift was compared for Ra.", "limits": "There is no silicon channel, gate metal or fixed charge, and the layer was put at the interface by hand. The potentials have no explicit long-range electrostatics. PET-MAD's energies favour large dipoles more than r²SCAN's do, so it probably exaggerates differences between layers. The slab's free faces can set its gap. The melt's height is fixed by an assumed volume for each oxide, which the added thickness mostly repeats.", "note": "This is one small glass. Its step scatters from glass to glass by 0.6 to 1.2 V, depending on the layer, so only the mean of many is a prediction. A state's shares are as the DFT code divides it among the atoms, and another division would give other shares.", "zero_of_the_shifts": "The blank only adds HfO₂ to HfO₂, which should shift nothing, yet its vacuum step lies 0.26 ± 0.05 V from that of the stack with no layer, for an unknown cause. So the zero of these shifts is unsure by about that much, and those from the blank were mostly more negative than the measured ones.", "threshold_shift_of_all_cells_V": {"mean": -0.933, "standard_error": 0.08, "cells": 128, "mean_from_the_stack_with_no_layer": -0.669}, "r2SCAN": {"vacuum_step_hafnia_less_silica_eV": -1.081, "slab_gap_eV": 3.448, "highest_filled_state_shares": {"Si": 0.01, "O": 0.95, "Hf": 0.01, "Ra": 0.01, "B": 0.02}, "lowest_empty_state_shares": {"Si": 0.0, "O": 0.41, "Hf": 0.57, "Ra": 0.01, "B": 0.0}, "threshold_shift_V": -1.061, "largest_force_left_eV_per_angstrom": 0.1, "dopants": {"B": {"effective_coordination_number": 3.21, "oxygen_bond_angstrom": 1.402, "share_of_its_oxygens_on_Si": 0.46, "share_of_its_oxygens_on_Hf": 0.46}, "Ra": {"effective_coordination_number": 5.65, "oxygen_bond_angstrom": 2.804, "share_of_its_oxygens_on_Si": 0.53, "share_of_its_oxygens_on_Hf": 0.42}}, "Si_O_Si_bridges": 43, "oxygens_on_one_Si": 10, "O_O_bonds": 0}, "structure_from_the_learned_potentials": {"cell_angstrom": [10.5, 10.5, 30.0], "elements": "Si Si O O O Si O Si Si O O Si O O Si O O O O O O Si O O Si Si Si Si O O O Si O O O O Si O Si O O O O O Si O O O Si O O Si O Si O O Si O O O Si O Si O O O O O Si O Si O Hf O Hf O O O O O O O O O Hf Hf Hf Hf O O O O O O O Hf Hf Hf O O O O O Hf Hf O O O O Hf O Hf O O O Hf O Hf Hf O Hf O O Hf O O O O Hf Hf Hf O Hf O O O O O Hf O Hf O O O Ra O O O B Ra B O O O O O B Ra O O B Ra", "tags": "110100111011100001001011010000100110001000000011011111000101111100111011111111111121212121222112112221222221222212122122121212212121112121111222111111111111111111", "positions_angstrom": [[10.29, 4.405, 12.328], [5.829, 7.613, 9.807], [6.332, 1.3, 5.498], [4.255, 3.343, 12.42], [5.314, 8.679, 8.705], [4.929, 1.329, 6.352], [3.639, 0.957, 12.796], [7.532, 3.781, 10.78], [2.153, 8.539, 13.348], [9.841, 3.925, 7.225], [6.1, 4.522, 11.054], [8.497, 1.221, 11.804], [0.767, 3.3, 11.706], [1.359, 10.039, 5.745], [8.41, 9.022, 7.692], [3.289, 8.158, 5.925], [5.456, 6.79, 6.721], [8.711, 4.3, 11.837], [3.045, 9.826, 7.938], [9.927, 9.384, 7.263], [4.531, 6.83, 10.292], [8.284, 3.799, 7.687], [1.969, 1.173, 10.724], [3.263, 0.319, 16.346], [10.483, 0.13, 6.39], [9.961, 7.176, 12.619], [7.74, 1.018, 6.272], [6.879, 6.454, 7.416], [4.402, 2.863, 6.432], [0.426, 1.409, 7.26], [9.851, 1.253, 10.915], [3.821, 6.833, 6.704], [3.861, 0.31, 5.661], [2.432, 9.365, 14.681], [8.738, 1.682, 13.322], [8.003, 7.577, 7.087], [0.567, 2.962, 7.651], [3.082, 6.84, 8.182], [0.684, 2.118, 10.623], [7.867, 2.301, 7.259], [8.279, 9.181, 9.284], [9.19, 0.723, 5.519], [6.716, 6.516, 9.035], [3.444, 5.372, 6.078], [4.472, 10.071, 8.711], [1.948, 3.514, 7.077], [0.27, 1.875, 14.946], [4.197, 10.454, 10.277], [2.856, 9.693, 6.307], [0.277, 5.897, 11.997], [7.378, 2.208, 11.147], [3.594, 5.819, 9.408], [6.648, 8.179, 11.057], [9.12, 1.489, 14.938], [8.104, 3.951, 9.278], [0.556, 2.949, 9.269], [3.469, 4.04, 7.027], [3.027, 7.181, 13.284], [7.447, 10.14, 7.054], [9.312, 7.965, 11.358], [3.698, 2.39, 13.589], [2.459, 9.356, 11.976], [4.584, 4.736, 11.724], [4.877, 5.777, 12.95], [3.98, 4.497, 8.532], [5.157, 0.792, 7.885], [3.238, 4.982, 10.79], [7.964, 10.214, 11.754], [3.089, 0.247, 11.442], [7.414, 4.981, 6.991], [8.102, 8.887, 10.864], [0.568, 8.153, 13.337], [7.621, 6.512, 20.46], [0.531, 10.16, 18.824], [7.582, 1.246, 20.347], [2.388, 5.284, 21.031], [9.377, 0.126, 20.718], [4.542, 6.719, 15.079], [7.645, 2.84, 18.879], [3.658, 4.44, 19.348], [5.985, 0.005, 20.596], [9.468, 2.672, 20.811], [2.412, 9.56, 24.493], [5.896, 7.772, 20.845], [2.41, 2.875, 22.968], [5.588, 6.77, 16.764], [5.91, 8.124, 22.974], [9.365, 9.112, 19.373], [4.161, 6.721, 22.488], [4.655, 1.976, 18.579], [9.412, 9.556, 24.498], [7.66, 9.243, 22.681], [2.41, 1.499, 24.44], [9.416, 7.802, 20.922], [7.386, 6.512, 16.159], [4.163, 0.21, 24.065], [2.24, 9.054, 18.961], [9.553, 3.594, 19.1], [2.411, 6.75, 24.443], [0.661, 9.243, 22.678], [0.664, 6.722, 22.487], [8.83, 10.493, 15.396], [0.66, 3.993, 22.675], [5.911, 2.876, 22.968], [7.662, 0.209, 24.066], [2.408, 4.308, 24.494], [7.659, 6.723, 22.487], [8.26, 2.575, 15.741], [4.16, 1.472, 22.484], [7.661, 5.459, 24.067], [0.663, 1.471, 22.482], [9.411, 2.875, 22.968], [6.061, 5.25, 20.25], [5.912, 4.304, 24.497], [5.632, 4.73, 17.285], [4.16, 5.459, 24.069], [7.662, 1.471, 22.483], [5.957, 8.965, 19.077], [0.662, 5.459, 24.066], [9.411, 6.746, 24.441], [0.648, 1.188, 20.317], [4.161, 3.994, 22.68], [2.482, 7.737, 20.577], [9.411, 8.125, 22.972], [1.084, 4.57, 19.292], [4.164, 9.246, 22.676], [9.411, 1.495, 24.436], [9.257, 5.394, 19.99], [2.412, 8.126, 22.971], [4.252, 1.022, 20.331], [0.662, 0.21, 24.064], [7.782, 7.728, 18.91], [4.174, 6.273, 20.396], [0.293, 2.19, 18.576], [5.91, 9.553, 24.502], [7.719, 10.294, 18.798], [9.412, 4.306, 24.495], [2.305, 2.813, 20.643], [5.642, 3.697, 18.948], [5.973, 8.759, 17.072], [0.674, 6.358, 20.368], [5.912, 1.494, 24.435], [7.662, 3.994, 22.678], [5.908, 6.745, 24.443], [6.086, 0.743, 16.2], [10.493, 4.004, 13.918], [0.46, 7.655, 18.858], [2.322, 8.721, 16.984], [2.703, 9.646, 16.032], [7.2, 4.596, 14.51], [0.813, 2.919, 14.248], [2.177, 2.926, 14.068], [5.875, 2.54, 20.83], [4.628, 2.471, 14.867], [2.363, 0.168, 20.481], [8.939, 6.719, 13.743], [2.362, 4.181, 20.076], [2.494, 2.58, 16.973], [4.141, 9.859, 19.015], [4.641, 7.173, 18.662], [4.138, 6.587, 13.798], [9.425, 8.068, 15.897]]}, "structure_after_r2SCAN": {"cell_angstrom": [10.5, 10.5, 30.0], "elements": "Si Si O O O Si O Si Si O O Si O O Si O O O O O O Si O O Si Si Si Si O O O Si O O O O Si O Si O O O O O Si O O O Si O O Si O Si O O Si O O O Si O Si O O O O O Si O Si O Hf O Hf O O O O O O O O O Hf Hf Hf Hf O O O O O O O Hf Hf Hf O O O O O Hf Hf O O O O Hf O Hf O O O Hf O Hf Hf O Hf O O Hf O O O O Hf Hf Hf O Hf O O O O O Hf O Hf O O O Ra O O O B Ra B O O O O O B Ra O O B Ra", "tags": "110100111011100001001011010000100110001000000011011111000101111100111011111111111121212121222112112221222221222212122122121212212121112121111222111111111111111111", "positions_angstrom": [[10.191, 4.408, 12.323], [5.827, 7.608, 9.811], [6.332, 1.3, 5.498], [4.1, 3.258, 12.304], [5.314, 8.679, 8.705], [4.929, 1.329, 6.352], [3.54, 0.914, 12.802], [7.465, 3.77, 10.758], [2.122, 8.506, 13.364], [9.841, 3.925, 7.225], [6.011, 4.477, 11.009], [8.422, 1.233, 11.796], [0.661, 3.296, 11.696], [1.359, 10.039, 5.745], [8.41, 9.022, 7.692], [3.289, 8.158, 5.925], [5.456, 6.79, 6.721], [8.613, 4.304, 11.827], [3.045, 9.826, 7.938], [9.927, 9.384, 7.263], [4.527, 6.828, 10.284], [8.284, 3.799, 7.687], [1.885, 1.134, 10.738], [3.035, 0.345, 16.407], [10.483, 0.13, 6.39], [9.919, 7.176, 12.627], [7.74, 1.018, 6.272], [6.879, 6.454, 7.416], [4.402, 2.863, 6.432], [0.426, 1.409, 7.26], [9.77, 1.261, 10.888], [3.821, 6.833, 6.704], [3.861, 0.31, 5.661], [2.422, 9.343, 14.681], [8.639, 1.721, 13.305], [8.003, 7.577, 7.087], [0.567, 2.962, 7.651], [3.082, 6.84, 8.182], [0.62, 2.108, 10.624], [7.867, 2.301, 7.259], [8.279, 9.181, 9.284], [9.19, 0.723, 5.519], [6.716, 6.516, 9.035], [3.444, 5.372, 6.078], [4.472, 10.071, 8.711], [1.948, 3.514, 7.077], [0.157, 1.872, 14.933], [4.143, 10.448, 10.27], [2.856, 9.693, 6.307], [0.198, 5.888, 11.977], [7.305, 2.194, 11.099], [3.587, 5.826, 9.403], [6.657, 8.151, 11.058], [9.007, 1.495, 14.934], [8.104, 3.951, 9.278], [0.556, 2.949, 9.269], [3.469, 4.04, 7.027], [2.998, 7.147, 13.294], [7.447, 10.14, 7.054], [9.333, 8.021, 11.367], [3.573, 2.372, 13.548], [2.413, 9.302, 11.97], [4.494, 4.666, 11.692], [4.79, 5.673, 12.935], [3.98, 4.497, 8.532], [5.157, 0.792, 7.885], [3.164, 5.012, 10.762], [7.901, 10.221, 11.745], [3.019, 0.208, 11.44], [7.414, 4.981, 6.991], [8.095, 8.895, 10.869], [0.543, 8.103, 13.382], [7.414, 6.494, 20.48], [0.296, 10.155, 18.857], [7.368, 1.239, 20.358], [2.17, 5.282, 21.08], [9.153, 0.118, 20.75], [4.537, 6.625, 15.058], [7.434, 2.832, 18.916], [3.449, 4.434, 19.398], [5.77, -0.007, 20.615], [9.269, 2.668, 20.82], [2.2, 9.542, 24.512], [5.685, 7.76, 20.879], [2.198, 2.857, 22.986], [5.506, 6.739, 16.793], [5.697, 8.106, 22.992], [9.135, 9.116, 19.399], [3.948, 6.703, 22.506], [4.441, 1.978, 18.61], [9.199, 9.538, 24.516], [7.447, 9.225, 22.699], [2.197, 1.481, 24.458], [9.205, 7.796, 20.944], [7.309, 6.438, 16.271], [3.95, 0.192, 24.083], [2.01, 9.06, 18.955], [9.353, 3.582, 19.094], [2.198, 6.732, 24.461], [0.448, 9.225, 22.696], [0.451, 6.704, 22.505], [8.699, 10.494, 15.349], [0.448, 3.975, 22.693], [5.698, 2.858, 22.986], [7.449, 0.191, 24.084], [2.196, 4.29, 24.512], [7.446, 6.705, 22.505], [8.167, 2.571, 15.762], [3.947, 1.454, 22.502], [7.448, 5.441, 24.085], [0.45, 1.453, 22.5], [9.198, 2.857, 22.986], [5.856, 5.239, 20.284], [5.699, 4.286, 24.515], [5.399, 4.702, 17.332], [3.948, 5.441, 24.087], [7.449, 1.453, 22.501], [5.731, 8.947, 19.09], [0.449, 5.441, 24.084], [9.198, 6.728, 24.459], [0.433, 1.192, 20.317], [3.948, 3.976, 22.698], [2.265, 7.729, 20.571], [9.198, 8.107, 22.99], [0.884, 4.578, 19.318], [3.951, 9.228, 22.695], [9.198, 1.477, 24.454], [9.047, 5.379, 20.009], [2.199, 8.108, 22.989], [4.039, 1.006, 20.335], [0.449, 0.192, 24.082], [7.558, 7.72, 18.95], [3.962, 6.266, 20.41], [0.127, 2.209, 18.599], [5.698, 9.535, 24.52], [7.497, 10.306, 18.822], [9.199, 4.288, 24.513], [2.089, 2.818, 20.691], [5.447, 3.689, 18.985], [5.777, 8.738, 17.098], [0.463, 6.35, 20.376], [5.699, 1.476, 24.453], [7.449, 3.976, 22.696], [5.695, 6.727, 24.461], [5.963, 0.744, 16.209], [10.385, 4.0, 13.905], [0.239, 7.644, 18.865], [2.05, 8.739, 16.966], [2.526, 9.67, 16.049], [7.107, 4.59, 14.453], [0.695, 2.896, 14.214], [2.053, 2.904, 14.005], [5.659, 2.52, 20.866], [4.506, 2.512, 14.813], [2.143, 0.167, 20.485], [8.852, 6.716, 13.697], [2.153, 4.184, 20.119], [2.45, 2.753, 16.911], [3.918, 9.834, 19.048], [4.46, 7.15, 18.686], [4.092, 6.514, 13.793], [9.366, 8.069, 15.9]]}, "run_times": ["melt and quench of 2 cells with the learned potential PET-MAD, 64 runs (162 atoms): 3,363 to 5,382 s each on 4 vCPUs (AMD EPYC).", "r²SCAN relaxation, 128 runs (162 atoms): 277 to 1,927 s each on 16 vCPUs (AMD EPYC, Intel Xeon).", "HSE06 single point, 4 runs (162 atoms): 402 to 919 s each on 16 vCPUs (AMD EPYC, Intel Xeon)."]}